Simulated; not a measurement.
{"guest": "Cu", "face": "RuAl(100)", "about": "Cu in place of Al, from the face inwards. That bears on whether it gathers at the face of a growing film of RuAl, or is buried in it. The face was cut from the crystal with a = 2.99 Å, with Al outermost.", "method": "Plane-wave PAW DFT in VASP 6.6.1, with its usual datasets at 450 eV. rev-vdW-DF2 made the structures, from the proposals of the learned potential PET-MAD. RPBE, BEEF-vdW and r²SCAN+rVV10 are single points on those, with all lengths scaled to each one's own lattice. The face is an ideal one, in a small cell with no other defect, and energies are electronic unless they say otherwise. The slab is Al40Ru32, 11.8 Å thick with its lowest 24 atoms held, in a cell of 0.72 nm² by 25.5 Å. Its k-mesh is 3×3 for structures and 4×4 shifted for energies, which are extrapolated from a Gaussian smearing of 0.2 eV, and have a dipole correction. The slab's runs have no spin, and each state was tested for a magnet from one start in rev-vdW-DF2. Against rev-vdW-DF2's, lengths are +1.0% in RPBE, +0.6% in BEEF-vdW, -0.4% in r²SCAN+rVV10. The guest is counted from solid Cu, and the atom that it replaces from solid Al, which needn't be in equilibrium with this compound.", "search": "One Al atom was replaced in each of 3 of its planes. At each site, PET-MAD relaxed 32 starts up to 1.5 Å off the site, and DFT the lowest one or two that stayed within 2.4 Å of it and left the other atoms on theirs. Any structure in which whole planes of the film had slid was set aside, even if lower, since these values are for the unfaulted film. The guest may be lower between the atoms, on top of the face, or where a neighbour has filled the site, none of which is sought here, and nor is any barrier.", "known_errors": ["Our check against measurements, mostly quoted ones, had only lone atoms in pure metals, with no halogen and only two on a lattice site. It added the interstitials' zero-point energies. For the deepest H's energy against the enthalpy of solution in the bulk, in 14 cases (H), rev-vdW-DF2 was off by a mean 0.11 eV (24% of their mean size), and by 21% in the changes between them, which met our mark. The first figure is 42% in RPBE, 52% in BEEF-vdW and 23% in r²SCAN+rVV10. For the face's state against the deepest, beside the enthalpy of segregation, in 15 cases (C, S, Si and H), rev-vdW-DF2 was off by a mean 0.29 eV (23% of their mean size), and by 56% in the changes between them, which missed our mark. The first figure is 25% in RPBE, 25% in BEEF-vdW and 30% in r²SCAN+rVV10. Those on a lattice site were off by 0.70 eV (50%) and 0.75 eV (79%), against measurements that we had marked beforehand as weak.", "In random samples, the differences between a case's states and tops moved by a mean 0.01 eV (1% of their mean size) and at most 0.10 eV, in 174 cases, with two more k-points each way in rev-vdW-DF2. Lone atoms' formation energies then moved by a mean 0.01 eV (1% of their mean size) and at most 0.14 eV, in 171 cases. The Bader charges' grid wasn't tested.", "Our DFT code, a second code with its own datasets, differed on the energies between states and tops by a mean 0.02 eV (1% of their mean size) and at most 0.14 eV, in 122 cases, and in r²SCAN+rVV10 by a mean 0.02 eV (1% of their mean size) and at most 0.15 eV, in 122 cases. It didn't repeat the formation energies.", "On lattice sites, a larger slab moved those differences in rev-vdW-DF2 by a mean 0.11 eV (13% of their mean size) and at most 0.53 eV, in 18 cases, and the formation energies by a mean 0.09 eV (5% of their mean size) and at most 0.59 eV, in 20 cases.", "Between the atoms, a larger slab moved those differences in rev-vdW-DF2 by a mean 0.08 eV (4% of their mean size) and at most 0.37 eV, in 9 cases, and the formation energies by a mean 0.05 eV (4% of their mean size) and at most 0.20 eV, in 9 cases.", "With three times the starts, on the same potential, 1 of 119 states and 1 of 15 tops were new or over 0.05 eV lower."], "sites": [{"site_under_the_outermost_atoms_Å": 0.0, "the_guest_lies": "in the site", "formation_energy_eV": {"rev-vdW-DF2": 1.37, "RPBE": 1.27, "BEEF-vdW": 1.25, "r²SCAN+rVV10": 1.64, "range": "0.39 eV, 28% of their mean size", "signs": "agree"}, "energy_over_that_at_5.8_Å_eV": {"rev-vdW-DF2": -0.94, "RPBE": -1.02, "BEEF-vdW": -1.11, "r²SCAN+rVV10": -0.86, "range": "0.25 eV, 25% of their mean size", "signs": "agree"}, "in_rev-vdW-DF2": {"move_off_the_site_Å": 0.2, "height_over_the_clean_face's_outermost_atoms_Å": 0.2, "nearest_neighbours_Å": {"Ru": [2.57, 2.57, 2.57, 2.58], "Al": [2.94, 2.94, 2.94, 2.94, 3.01]}, "bader_charge_e": -0.06, "largest_move_of_a_film_atom_Å": 0.06, "it_and_its_neighbours_Å": "Cu 0.00 0.00 0.20; Ru 0.00 -2.09 -1.30; Ru 2.09 0.00 -1.30; Ru 0.00 2.09 -1.30; Ru -2.09 0.00 -1.30; Al 2.07 -2.07 0.02; Al 2.07 2.07 0.02; Al -2.07 -2.07 0.02; Al -2.07 2.07 0.02; Al 0.00 0.00 -2.81"}}, {"site_under_the_outermost_atoms_Å": 2.8, "the_guest_lies": "in the site", "formation_energy_eV": {"rev-vdW-DF2": 2.08, "RPBE": 2.07, "BEEF-vdW": 2.12, "r²SCAN+rVV10": 2.27, "range": "0.20 eV, 9% of their mean size", "signs": "agree"}, "energy_over_that_at_5.8_Å_eV": {"rev-vdW-DF2": -0.23, "RPBE": -0.23, "BEEF-vdW": -0.24, "r²SCAN+rVV10": -0.23, "range": "0.01 eV, 4% of their mean size", "signs": "agree"}, "in_rev-vdW-DF2": {"move_off_the_site_Å": 0.02, "height_over_the_clean_face's_outermost_atoms_Å": -2.8, "nearest_neighbours_Å": {"Ru": [2.58, 2.58, 2.58, 2.58, 2.61, 2.61, 2.61, 2.61], "Al": [2.77, 2.99, 2.99, 2.99, 2.99, 2.99]}, "bader_charge_e": 0.04, "largest_move_of_a_film_atom_Å": 0.03, "it_and_its_neighbours_Å": "Cu 0.00 0.00 -2.80; Ru -2.10 0.00 -4.29; Ru 0.00 2.10 -4.29; Ru 0.00 -2.10 -4.29; Ru 2.10 0.00 -4.29; Ru 2.12 0.00 -1.27; Ru 0.00 -2.12 -1.27; Ru 0.00 2.12 -1.27; Ru -2.12 0.00 -1.27; Al 0.00 0.00 -0.03; Al 0.00 0.00 -5.79; Al -2.12 2.12 -2.82; Al 2.12 -2.12 -2.82; Al -2.12 -2.12 -2.82; Al 2.12 2.12 -2.82"}}, {"site_under_the_outermost_atoms_Å": 5.8, "the_guest_lies": "in the site", "formation_energy_eV": {"rev-vdW-DF2": 2.31, "RPBE": 2.29, "BEEF-vdW": 2.36, "r²SCAN+rVV10": 2.49, "range": "0.20 eV, 8% of their mean size", "signs": "agree"}, "in_rev-vdW-DF2": {"move_off_the_site_Å": 0.0, "height_over_the_clean_face's_outermost_atoms_Å": -5.8, "nearest_neighbours_Å": {"Ru": [2.57, 2.57, 2.57, 2.57, 2.57, 2.57, 2.57, 2.57], "Al": [2.96, 2.98, 3.0, 3.0, 3.0, 3.0]}, "bader_charge_e": 0.05, "largest_move_of_a_film_atom_Å": 0.03, "it_and_its_neighbours_Å": "Cu 0.00 0.00 -5.80; Ru -2.10 0.00 -7.27; Ru 0.00 2.10 -7.27; Ru 2.11 0.00 -4.32; Ru 0.00 -2.10 -7.27; Ru 0.00 -2.11 -4.32; Ru 2.10 0.00 -7.27; Ru 0.00 2.11 -4.32; Ru -2.11 0.00 -4.32; Al 0.00 0.00 -2.84; Al 0.00 0.00 -8.78; Al 2.12 -2.12 -5.80; Al 2.12 2.12 -5.80; Al -2.12 2.12 -5.80; Al -2.12 -2.12 -5.80"}}], "run_times": ["rev-vdW-DF2 single points on a crystal at several volumes in VASP, 3 runs (1 to 2 atoms): 364 to 406 s each on 16 vCPUs (AMD EPYC).", "RPBE single points on a crystal at several volumes in VASP, 3 runs (1 to 2 atoms): 19 to 29 s each on 16 vCPUs (AMD EPYC).", "BEEF-vdW single points on a crystal at several volumes in VASP, 3 runs (1 to 2 atoms): 333 to 378 s each on 16 vCPUs (AMD EPYC).", "r²SCAN+rVV10 single points on a crystal at several volumes in VASP, 3 runs (1 to 2 atoms): 81 to 100 s each on 16 vCPUs (AMD EPYC).", "a search with the learned potential PET-MAD, 4 runs (72 atoms): 42 to 62 s each on 16 vCPUs (AMD EPYC, Intel Xeon).", "rev-vdW-DF2 relaxation of a slab in VASP, with the learned potential PET-MAD choosing the steps, 5 runs (72 atoms): 925 to 1,440 s each on 16 vCPUs (AMD EPYC, Intel Xeon).", "rev-vdW-DF2 single point on a slab in VASP, with Bader's charges by critic2, 4 runs (72 atoms): 612 to 882 s each on 16 vCPUs (AMD EPYC).", "RPBE, BEEF-vdW and r²SCAN+rVV10 single points on a slab in VASP, 4 runs (72 atoms): 2,734 to 4,151 s each on 16 vCPUs (AMD EPYC, Intel Xeon).", "rev-vdW-DF2 test for spin in VASP, 4 runs (72 atoms): 1,385 to 4,336 s each on 16 vCPUs (AMD EPYC, Intel Xeon)."]}